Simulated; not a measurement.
{"property": "formation energy and charge levels of a defect in a 2D semiconductor or insulator", "host": "monolayer WSe₂ (2H) under 2% biaxial compression", "formula": "WSe2", "defect": "a vacancy on a site of W", "symbol": "v_W", "series": ["Atoms on a site of W, in monolayer WSe₂ under 2% biaxial compression, with what is put in changing", "v_W in monolayer WSe₂, with the biaxial strain changing"], "method": "Plane-wave PAW DFT in our DFT code, on a free-standing monolayer that repeats only in its plane, with no symmetry and no vibrations. r²SCAN+rVV10 made 84 rough relaxations in a cell of 48 sites at one k-point, from different sites, remade bonds, random moves and net spins, and from the lowest neutral shapes among 120 relaxations in the learned potential PET-MAD and in another. r²SCAN+rVV10 relaxed the lowest few at each charge in the main cell of 108 sites at Γ, and HSE06, which has no dispersion here, relaxed the lowest few of those, and each charge's shape at the next. r²SCAN+rVV10 also tried HSE06's lowest. rev-vdW-DF2 relaxed only r²SCAN+rVV10's lowest, or failing that HSE06's. Each of these three functionals has its own lattice, which is strained and held. Forces were brought under 0.025 eV/Å. The charges from −2 to +2 were tried. The screened hybrid is a single point on HSE06's structure. It is r²SCAN with a share of exact exchange that follows the sheet's calculated screening, from 7% at short range to 100% at long range. Spin–orbit coupling is only in the values that name it, which are single points with any moment along the normal. Each listed charge's lowest state in the main cell was tested by our DFT code's search for lower electronic states. A charged cell is corrected to a lone defect by our own form of the dielectric-slab correction (after Komsa and others, Phys. Rev. X 4, 031044), with r²SCAN+rVV10's static polarisabilities and the far atoms' potentials.", "lab_check_and_known_error": "This kind missed its lab check for levels, sites and ionisation energies, and passed it for the type of doping. The levels were measured by tunnelling in Mo and W dichalcogenides on substrates, while these sheets are free, and are themselves uncertain by 0.1 to 0.35 eV. With spin–orbit shifts added, HSE06's one-electron levels missed 21 measured depths by 0.30 eV on average (14% of the gap, against a mark of 10%), mostly by being shallower, and ordered 87% of clearly different pairs rightly. Its charge transition levels missed 12 by 0.29 eV (15%), the screened hybrid's by 0.27 (14%), and both ordered only 55% rightly. HSE06 had the measured type of doping in 24 of 26 cases, and the site, shape or spin in 10 of 14, some of them measured on thicker crystals, and two hosts' ionisation energies missed by 3% on average. Before doubtful measurements were set aside those were 25 of 29, 10 of 15 and, for three hosts, 6%. No formation energy was checked against a measurement. In r²SCAN+rVV10, and mostly in Mo and W dichalcogenides, a cell about twice as large moved formation energies and levels by 0.02 eV on average (under 1% of the mean energy or gap), though a shallow carrier's can move by 0.2. In that functional VASP repeated 49 formation energies to 0.02 eV on average (0.7% of their mean size), and 99 levels to under 0.01 eV (0.3% of the gap). In 59 cases from across this kind, a search with three times the starts found an HSE06 state that was over 0.1 eV lower (4% of a typical gap) at 10 of 195 charges, by up to 0.85 eV, though at none in a Mo or W dichalcogenide.", "definitions": "A defect counts as named while its guests stay near their sites and no other atom leaves its own by most of a bond. Other defects of the same atoms, such as swaps, weren't searched in full. Charge transition levels are thermodynamic, between the lowest shapes and spins found at each charge, and include the weakly screened energy of charging a sheet in vacuum. Of the band gaps, only the screened hybrid's and G₀W₀'s have that energy too, so a level just beyond another method's edge (a negative depth) can be inside a free sheet's gap. The screened hybrid's depths can be a few tenths of an eV too large, as its gap is mostly wider than G₀W₀'s and lacks spin–orbit coupling. A substrate or a dielectric would narrow the gap, and make donors and acceptors shallower. A carrier spreads over the cell if its mean weight on the outer half of the atoms is over 60% of that on all. A charge that is only such a carrier isn't counted, and a method that doesn't hold a charge has no value for its levels. A defect that is positive at mid-gap acts as a donor, and one that is negative as an acceptor, while a neutral one may still be a deep trap. There two charges are given where a level lies within 0.1 eV, and a neutral defect's spread carrier counts as given up. The screening length is 2π times the in-plane polarisability. One-electron levels are Kohn–Sham eigenvalues above that method's valence band, aligned by the far atoms with no charge correction. They're among the ten bands on either side of the last filled one, less those that spread over the cell. Without spin or spin–orbit coupling each holds two electrons. HSE06's solid reservoirs have r²SCAN+rVV10's cells, which are scaled to its own minimum unless they hold layers, chains or molecules. In a limit that is rich in one of the host's elements, the monolayer sets the other's, and no further compound is considered. A method in which the monolayer is unstable against its elements has no such limits. Heights count from the bent sheet, and nearest atoms are in Å from the defect's middle, with z along the normal. Moments are Hirshfeld's. A small v is a vacancy.", "notes": ["v_W(+1) is counted, in r²SCAN+rVV10 and the runs that start from it, with a net spin of 1 μB.", "v_W(+1) has another spin within 0.05 eV in HSE06, so its spin is undecided.", "v_W(0) is counted, in r²SCAN+rVV10 and the runs that start from it, with a net spin of 0 μB.", "v_W(0) has another spin within 0.05 eV in HSE06, so its spin is undecided.", "v_W(-1) is counted, in r²SCAN+rVV10 and the runs that start from it, with a net spin of 3 μB.", "v_W(-1) has another spin within 0.05 eV in HSE06, so its spin is undecided.", "v_W(-2) has another spin within 0.05 eV in HSE06, so its spin is undecided.", "In HSE06 the level to the charge +2 lies well inside the valence band, and isn't listed.", "In HSE06 the charge +1 is stable over less than 0.15 eV, which is within the method's error.", "In HSE06 the charge -2 is stable over less than 0.15 eV, which is within the method's error."], "host_values": {"lattice_constants_Å": {"HSE06": [3.221], "r²SCAN+rVV10": [3.233], "rev-vdW-DF2": [3.238]}, "bonds_in_HSE06_Å": {"W–Se": [2.51]}, "band_gap_eV": {"HSE06": 2.15, "screened hybrid": 2.67, "r²SCAN+rVV10": 1.77, "rev-vdW-DF2": 1.55, "r²SCAN+rVV10 with spin–orbit coupling": 1.42}, "valence_band_from_the_vacuum_eV": {"HSE06": -5.4, "screened hybrid": -5.7, "r²SCAN+rVV10": -5.26, "rev-vdW-DF2": -5.24, "r²SCAN+rVV10 with spin–orbit coupling": -5.03}, "static_screening_length_in_r²SCAN+rVV10_Å": 43.5, "formation_energy_eV_per_formula_unit": {"HSE06": -1.9, "r²SCAN+rVV10": -1.58, "rev-vdW-DF2": -1.44}}, "formation_energy_when_neutral_eV": {"caution": "Some of these results are doubtful; see the notes after them.", "from bcc W": {"HSE06": 6.2, "r²SCAN+rVV10": 5.59, "rev-vdW-DF2": 5.2}, "W-rich": {"HSE06": 6.2, "r²SCAN+rVV10": 5.59, "rev-vdW-DF2": 5.2}, "Se-rich": {"HSE06": 4.29, "r²SCAN+rVV10": 4.01, "rev-vdW-DF2": 3.75}, "notes_on_the_results": {"caution": ["At the charge 0, r²SCAN+rVV10 has another shape or spin than HSE06, and rev-vdW-DF2 starts from that."]}}, "charge_with_the_Fermi_level_at_mid_gap": {"HSE06": "0 or -1", "screened hybrid": "0 or -1", "r²SCAN+rVV10": "0", "rev-vdW-DF2": "0"}, "charges_stable_within_the_gap": {"HSE06": [1, 0, -1, -2], "screened hybrid": [1, 0, -1, -2]}, "charge_transition_levels": [{"transition": "(+1/0)", "from_the_vacuum_eV": {"HSE06": -5.28, "screened hybrid": -5.32, "r²SCAN+rVV10": -5.27, "rev-vdW-DF2": -5.31, "r²SCAN+rVV10 with spin–orbit coupling": -5.25}, "above_the_valence_band_eV": {"HSE06": 0.13, "screened hybrid": 0.38, "r²SCAN+rVV10": -0.01, "rev-vdW-DF2": -0.07, "r²SCAN+rVV10 with spin–orbit coupling": -0.22}, "below_the_conduction_band_eV": {"HSE06": 2.02, "screened hybrid": 2.28, "r²SCAN+rVV10": 1.77, "rev-vdW-DF2": 1.62, "r²SCAN+rVV10 with spin–orbit coupling": 1.64}, "notes_on_the_results": {"caution": ["At the charge +1, r²SCAN+rVV10 has another shape or spin than HSE06, and rev-vdW-DF2 starts from that. At the charge 0, r²SCAN+rVV10 has another shape or spin than HSE06, and rev-vdW-DF2 starts from that."]}}, {"transition": "(0/-1)", "from_the_vacuum_eV": {"HSE06": -4.28, "screened hybrid": -4.28, "r²SCAN+rVV10": -4.27, "rev-vdW-DF2": -4.19, "r²SCAN+rVV10 with spin–orbit coupling": -4.23}, "above_the_valence_band_eV": {"HSE06": 1.12, "screened hybrid": 1.42, "r²SCAN+rVV10": 1.0, "rev-vdW-DF2": 1.05, "r²SCAN+rVV10 with spin–orbit coupling": 0.79}, "below_the_conduction_band_eV": {"HSE06": 1.03, "screened hybrid": 1.24, "r²SCAN+rVV10": 0.77, "rev-vdW-DF2": 0.5, "r²SCAN+rVV10 with spin–orbit coupling": 0.63}, "notes_on_the_results": {"caution": ["At the charge 0, r²SCAN+rVV10 has another shape or spin than HSE06, and rev-vdW-DF2 starts from that. At the charge -1, r²SCAN+rVV10 has another shape or spin than HSE06, and rev-vdW-DF2 starts from that."]}}, {"transition": "(-1/-2)", "caution": "Some of these results are doubtful; see the notes after them.", "from_the_vacuum_eV": {"HSE06": -3.27, "screened hybrid": -3.34, "r²SCAN+rVV10": -3.36, "rev-vdW-DF2": -3.44, "r²SCAN+rVV10 with spin–orbit coupling": -3.36}, "above_the_valence_band_eV": {"HSE06": 2.13, "screened hybrid": 2.36, "r²SCAN+rVV10": 1.9, "rev-vdW-DF2": 1.79, "r²SCAN+rVV10 with spin–orbit coupling": 1.67}, "below_the_conduction_band_eV": {"HSE06": 0.02, "screened hybrid": 0.31, "r²SCAN+rVV10": -0.14, "rev-vdW-DF2": -0.25, "r²SCAN+rVV10 with spin–orbit coupling": -0.24}, "notes_on_the_results": {"caution": ["At the charge -1, r²SCAN+rVV10 has another shape or spin than HSE06, and rev-vdW-DF2 starts from that."]}}], "agreement_of_the_methods": "HSE06, r²SCAN+rVV10 and rev-vdW-DF2 agree on the sign of the formation energy from the elements, and span 1.00 eV, or 16% of the largest. HSE06, screened hybrid, r²SCAN+rVV10 and rev-vdW-DF2 agree on its charge at mid-gap, though a level lies close to there. From the vacuum, the 4 functionals' (+1/0) levels span 0.05 eV, or 2% of HSE06's gap. From the vacuum, the 4 functionals' (0/-1) levels span 0.09 eV, or 4% of HSE06's gap. From the vacuum, the 4 functionals' (-1/-2) levels span 0.17 eV, or 8% of HSE06's gap.", "states": [{"charge": 1, "method": "HSE06", "net_spin_μB": 3, "structure": "A site of W is empty, and around it Se–Se is 3.02, 3.11, 3.16 (×2), 3.20 (×3) and 3.23 (×2) Å, against 3.22 and 3.37 Å in the perfect sheet.", "largest_moments_μB": ["Se 0.42", "Se 0.41", "Se 0.41", "W 0.32", "W 0.32", "Se 0.31", "Se 0.31"], "one_electron_levels_in_the_gap_eV": {"HSE06": ["0.12: up, filled, 63% on W, 37% on Se", "0.84 (×2): up, empty, 59% on W, 40% on Se", "0.74: down, empty, 87% on Se, 13% on W", "0.88: down, empty, 53% on W, 47% on Se", "0.97: down, empty, 89% on Se, 11% on W", "1.01: down, empty, 50% on Se, 50% on W", "1.14: down, empty, 60% on W, 40% on Se"], "r²SCAN+rVV10 with spin–orbit coupling": ["0.18: empty", "0.21: empty", "0.31: empty", "0.38: empty", "0.43: empty", "0.49 (×2): empty"]}, "charge_correction_eV": 0.73, "nearest_atoms": ["Se -1.51 -0.89 1.56", "Se 1.51 -0.89 1.57", "Se 0.00 1.81 -1.51", "Se 1.55 -0.94 -1.66", "Se -1.55 -0.94 -1.66", "Se 0.00 1.92 1.69", "W 3.22 -0.04 -0.01", "W -3.22 -0.04 -0.01", "W 1.60 -2.84 -0.03", "W -1.60 -2.84 -0.03", "W -1.60 2.87 0.03", "W 1.60 2.87 0.03"], "next_states_found": [{"higher_by_eV": {"HSE06": 0.01}, "net_spin_μB": 1, "structure": "A site of W is empty, and around it Se–Se is 2.96, 3.16 (×2), 3.23 (×2), 3.24 (×3) and 3.32 Å, against 3.22 and 3.37 Å in the perfect sheet."}]}, {"charge": 0, "method": "HSE06", "net_spin_μB": 2, "structure": "A site of W is empty, and around it Se–Se is 2.84, 3.11, 3.17 (×2), 3.24 (×2), 3.28 (×2) and 3.32 Å, against 3.22 and 3.37 Å in the perfect sheet.", "largest_moments_μB": ["Se 0.38", "Se 0.38", "W 0.31", "W 0.31", "Se 0.17", "Se 0.16", "Se 0.08"], "one_electron_levels_in_the_gap_eV": {"HSE06": ["0.09: up, filled, 68% on Se, 32% on W", "0.25: up, filled, 55% on Se, 45% on W", "1.10: up, empty, 53% on W, 47% on Se", "1.16: up, empty, 56% on W, 44% on Se", "0.25: down, filled, 83% on Se, 17% on W", "1.09 (×2): down, empty, 67% on Se, 33% on W", "1.23: down, empty, 59% on W, 41% on Se", "1.28: down, empty, 52% on Se, 48% on W"], "r²SCAN+rVV10 with spin–orbit coupling": ["0.05 (×2): filled", "0.09 (×2): filled", "0.46 (×2): empty", "0.61 (×4): empty"]}, "nearest_atoms": ["Se -1.42 -0.87 1.48", "Se 1.42 -0.87 1.48", "Se 0.00 1.75 -1.39", "Se 1.55 -0.98 -1.75", "Se -1.55 -0.98 -1.75", "Se 0.00 2.06 1.91", "W 3.17 -0.04 -0.02", "W -3.17 -0.04 -0.02", "W -1.58 2.86 0.12", "W 1.58 2.86 0.12", "W 1.60 -2.85 -0.09", "W -1.60 -2.85 -0.09"], "next_states_found": [{"higher_by_eV": {"HSE06": 0.03}, "net_spin_μB": 0, "structure": "A site of W is empty, and around it Se–Se is 3.02, 3.11, 3.14, 3.25, 3.27, 3.29 (×2), 3.31 and 3.42 Å, against 3.22 and 3.37 Å in the perfect sheet."}, {"higher_by_eV": {"HSE06": 0.05}, "net_spin_μB": 4, "structure": "A site of W is empty, and around it Se–Se is 3.07 (×4), 3.19 (×2), 3.21 (×2) and 3.23 Å, against 3.22 and 3.37 Å in the perfect sheet."}]}, {"charge": -1, "method": "HSE06", "net_spin_μB": 5, "structure": "A site of W is empty, and around it Se–Se is 3.11 (×6) and 3.22 (×3) Å, against 3.22 and 3.37 Å in the perfect sheet.", "largest_moments_μB": ["Se 0.42", "Se 0.42", "Se 0.41", "Se 0.41", "Se 0.41", "Se 0.41", "W 0.30"], "one_electron_levels_in_the_gap_eV": {"HSE06": ["0.36: up, filled, 61% on W, 39% on Se", "0.50 (×2): up, filled, 56% on W, 44% on Se", "1.30 (×2): down, empty, 89% on Se, 11% on W", "1.53 (×3): down, empty, 55% on W, 45% on Se"], "r²SCAN+rVV10 with spin–orbit coupling": ["0.08: filled", "0.11: filled", "0.21: filled", "0.33 (×2): filled", "0.68: empty", "0.77 (×2): empty", "0.88: empty", "0.96: empty"]}, "charge_correction_eV": 0.8, "nearest_atoms": ["Se 0.00 1.79 -1.61", "Se 1.55 -0.90 1.61", "Se 1.55 -0.90 -1.61", "Se -1.55 -0.90 -1.61", "Se 0.00 1.79 1.61", "Se -1.55 -0.90 1.61", "W 1.63 -2.81 0.00", "W -1.62 2.82 0.00", "W 3.25 -0.01 0.00", "W -1.63 -2.81 0.00", "W 1.62 2.82 0.00", "W -3.25 -0.01 0.00"], "next_states_found": [{"higher_by_eV": {"HSE06": 0.04}, "net_spin_μB": 3, "structure": "A site of W is empty, and around it Se–Se is 3.02 (×2), 3.13 (×2), 3.20 and 3.30 (×4) Å, against 3.22 and 3.37 Å in the perfect sheet."}, {"higher_by_eV": {"HSE06": 0.06}, "net_spin_μB": 1, "structure": "A site of W is empty, and around it Se–Se is 2.93, 3.09, 3.22, 3.27 (×2), 3.30 (×2) and 3.32 (×2) Å, against 3.22 and 3.37 Å in the perfect sheet. The sheet bends by 0.1 Å across the cell."}]}, {"charge": -2, "method": "HSE06", "net_spin_μB": 2, "structure": "A site of W is empty, and around it Se–Se is 3.00 (×2), 3.28 (×5) and 3.30 (×2) Å, against 3.22 and 3.37 Å in the perfect sheet.", "largest_moments_μB": ["W 0.33", "W 0.33", "Se 0.21", "Se 0.21", "W 0.18", "W 0.17", "Se 0.12"], "one_electron_levels_in_the_gap_eV": {"HSE06": ["0.51: up, filled, 84% on Se, 16% on W", "0.56: up, filled, 83% on Se, 17% on W", "0.74: up, filled, 53% on W, 47% on Se", "0.81: up, filled, 52% on Se, 48% on W", "1.52: up, empty, 54% on W, 46% on Se", "0.56: down, filled, 85% on Se, 15% on W", "0.81: down, filled, 76% on Se, 24% on W", "1.52: down, empty, 53% on Se, 47% on W", "1.63: down, empty, 51% on W, 49% on Se", "1.71: down, empty, 55% on W, 45% on Se"], "r²SCAN+rVV10 with spin–orbit coupling": ["0.35 (×2): filled", "0.40: filled", "0.53: filled", "0.56: filled", "0.60: filled", "0.91: empty", "0.95: empty", "1.06: empty", "1.10: empty"]}, "charge_correction_eV": 3.21, "nearest_atoms": ["Se -1.44 -0.86 1.37", "Se 0.02 1.69 -1.38", "Se 1.54 -0.88 1.63", "Se 1.53 -0.90 -1.64", "Se -1.74 -1.02 -1.91", "Se 0.01 2.02 1.91", "W 1.61 -2.79 -0.06", "W 3.22 0.00 0.06", "W -3.23 -0.10 -0.09", "W -1.53 2.85 0.09", "W -1.63 -2.83 -0.14", "W 1.63 2.83 0.14"], "next_states_found": [{"higher_by_eV": {"HSE06": 0.03}, "net_spin_μB": 4, "structure": "A site of W is empty, and around it Se–Se is 3.03, 3.05, 3.18, 3.21 (×2), 3.22 (×2), 3.24 and 3.35 Å, against 3.22 and 3.37 Å in the perfect sheet."}, {"higher_by_eV": {"HSE06": 0.03}, "net_spin_μB": 0, "structure": "A site of W is empty, and around it Se–Se is 3.02 (×2), 3.27 (×5) and 3.31 (×2) Å, against 3.22 and 3.37 Å in the perfect sheet. Its moments are opposed (a broken-symmetry state), so this isn't a true gap between multiplets."}]}], "lowest_neutral_shapes_of_the_search": [{"method": "r²SCAN+rVV10, roughly, in the small cell", "above_the_lowest_eV": 0.0, "net_spin_μB": 2, "structure": "A site of W is empty, and around it Se–Se is 2.89, 3.18 (×3), 3.25 (×2), 3.28 (×2) and 3.31 Å, against 3.23 and 3.38 Å in the perfect sheet."}, {"method": "r²SCAN+rVV10, roughly, in the small cell", "above_the_lowest_eV": 0.17, "net_spin_μB": 4, "structure": "A site of W is empty, and around it Se–Se is 3.08 (×4), 3.19 (×2), 3.21 (×2) and 3.25 Å, against 3.23 and 3.38 Å in the perfect sheet."}, {"method": "r²SCAN+rVV10, roughly, in the small cell", "above_the_lowest_eV": 1.26, "net_spin_μB": 0, "structure": "One Se lies 1.20 Å sideways from a site of Se, with 2 Se at 2.41 Å and 2 W at 3.27 Å. A site of W is empty, and around it Se–Se is 2.84, 3.14 (×2), 3.34 (×2) and 3.41 Å, against 3.23 and 3.38 Å in the perfect sheet. Those two sites are 2.52 Å apart."}], "run_times": ["r²SCAN+rVV10 single point in our DFT code (48 atoms): 22 s on 4 vCPUs (AMD EPYC).", "r²SCAN+rVV10 rough relaxations of the search, up to eight in turn, in our DFT code, 24 runs (47 atoms): 45 to 1,764 s each on 4 vCPUs (AMD EPYC, Intel Xeon).", "relaxations with a learned potential, and not DFT (47 atoms): 5 s on one shared H100.", "relaxations with the learned potential PET-MAD, and not DFT (47 atoms): 66 s on 16 vCPUs (Intel Xeon).", "r²SCAN+rVV10 single point in our DFT code, 7 runs (107 to 108 atoms): 73 to 315 s each on 16 vCPUs (AMD EPYC, Intel Xeon, Intel Xeon 6975P-C).", "r²SCAN+rVV10 relaxation in our DFT code, 16 runs (107 atoms): 80 to 398 s each on 16 vCPUs (AMD EPYC, AMD EPYC 9755, Intel Xeon, Intel Xeon 6975P-C).", "HSE06 single point in our DFT code (108 atoms): 206 s on 16 vCPUs (Intel Xeon).", "HSE06 relaxation in our DFT code, 12 runs (107 atoms): 480 to 4,391 s each on 16 vCPUs (AMD EPYC, Intel Xeon, Intel Xeon 6975P-C).", "HSE06 relaxation in our DFT code, 9 runs (107 atoms): 14 to 40 s each on one H100.", "HSE06 search for a lower electronic state in our DFT code, 9 runs (107 atoms): 40 to 76 s each on one H100.", "r²SCAN+rVV10 search for a lower electronic state in our DFT code, 9 runs (107 atoms): 207 to 2,072 s each on 16 vCPUs (AMD EPYC, Intel Xeon).", "screened hybrid single point in our DFT code (108 atoms): 26 s on one H100.", "screened hybrid single point with a search for a lower electronic state in our DFT code, 5 runs (107 atoms): 100 to 131 s each on one H100.", "rev-vdW-DF2 single point in our DFT code (108 atoms): 39 s on 16 vCPUs (Intel Xeon).", "rev-vdW-DF2 relaxation with a search for a lower electronic state in our DFT code, 5 runs (107 atoms): 70 to 567 s each on 16 vCPUs (AMD EPYC, Intel Xeon).", "r²SCAN+rVV10 spin–orbit single point in our DFT code (108 atoms): 21 s on one H100.", "r²SCAN+rVV10 spin–orbit single point with a search for a lower electronic state in our DFT code, 5 runs (107 atoms): 30 to 50 s each on one H100."]}